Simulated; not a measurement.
{"formula": "Ag2ZnSiTe4", "space_group": "I-4", "property": "point defect", "of": {"defect": "Ag vacancy", "site": ["Ag", "2a", 0, 0, 0]}, "method": {"name": "r²SCAN+rVV10 supercell at one k-point, searched from several starting structures in PBEsol, corrected for its size, and set against HSE06's band edges", "program": "VASP 6.6.1, with our DFT code for the band edges and the permittivity, and pydefect 0.10.1 for the correction", "known_error": "This sort of defect wasn't checked systematically, but donors' levels deeper than 0.1 eV were 0.4 eV from measured ones on average, and anion vacancies' 0.6 eV; formation energies were 0.5 eV off for Schottky and Frenkel pairs, nearly all in halides, and a like calculation of neutral oxygen vacancies was 0.8 eV off."}, "notes": ["Charges from +1 to −1 were calculated, in a supercell of 48 atoms whose images lie 11.6 Å apart. There, at one mean-value k-point, away from Γ, VASP relaxed seven defect structures with PBEsol, and then, with r²SCAN+rVV10, the best at each charge that the defect held. A relaxation stops, often at its first step in the second functional, once it is predicted to gain under 4 meV more in the first or 8 meV in the second, and that gain is counted. One that runs out of steps may have up to 50 meV left. The size correction (after Kumagai and Oba) uses a static permittivity of 11.1 to 11.2 by axis. Of two sites it is on the one that is lowest at a charge of −1, by 0.02 eV in PBEsol. Its other charges were started only there, and on another site its levels may differ.", "The remaining notes are on the crystal's structure and ground state.", "r²SCAN+rVV10 puts Cu's and Ag's filled d levels too high, so such a compound's gap is typically 0.6 to 1.1 eV too narrow, and can close.", "With spin–orbit coupling a gap in r²SCAN+rVV10 is usually too narrow, so it needn't be nearer the real one than the gap without."], "structure": {"cell": {"a": 6.303, "c": 11.82}, "sites": [["Ag", "2a", 0, 0, 0], ["Ag", "2c", 0, 0.5, 0.25], ["Zn", "2b", 0, 0, 0.5], ["Si", "2d", 0, 0.5, 0.75], ["Te", "8g", 0.2242, 0.2593, 0.627]], "relaxed_in": "r²SCAN+rVV10", "starting_structure": "a calculated one, made by putting other elements into a structure from the Materials Project or the Crystallography Open Database and relaxing it with the learned potential PET-OMat"}, "values": {"host_band_gap_eV": 1.56, "stable_charges": [0, -1], "transition_levels": [{"charges": "0/-1", "above_valence_band_eV": 0.04, "below_conduction_band_eV": 1.51, "kind": "shallow acceptor"}], "formation_energy_with_fermi_level_at_valence_band_top_eV": {"0": 0.52, "-1": 0.57}, "formation_energy_with_fermi_level_in_mid_gap_eV": -0.21, "growth_for_these_energies": {"favours_the_defect": "most", "chemical_potentials_from_elements_at_0_K_eV": {"Ag": -0.13}, "in_equilibrium_with": ["elemental Te", "solid Si₂Te₃ from our own calculations", "solid ZnTe from the Materials Project"]}}, "ground_state": {"method": "r²SCAN+rVV10", "program": "our DFT code", "energy_above_hull_meV_per_atom": 0, "magnetic_order": "none"}, "notes_on_the_results": {"notes": ["Aligned by the mean electrostatic potential, HSE06's valence-band top lies 0.28 eV below r²SCAN+rVV10's, and its conduction-band bottom 0.19 eV above r²SCAN+rVV10's, whose gap is 1.08 eV with the supercell's settings. These values leave out spin–orbit coupling, which narrows the ground state's gap by 0.18 eV. Unless it is said below, a deep level stays put while those edges move, so its depth changes by that edge's shift.", "The level (0/−1) is shallow: no deeper state of its hole was found by a search that began in PBEsol, and a hydrogen-like model with a calculated band mass of 0.4 free-electron masses binds it by roughly 0.044 eV.", "At a charge of −1, its 4 nearest Te (at first 2.75 Å away) move about 0.25 Å inwards.", "With the Fermi level less than 0.99 eV below the conduction-band bottom its energy is below zero, so it would form until it had pushed the Fermi level back."]}, "run_times": {"this_property": ["Our DFT code, r²SCAN single point, 2 runs (8 atoms): 7 s (36 k-points) and 16 s (200 k-points) on 4 vCPUs (Intel Xeon).", "Our DFT code, r²SCAN single point with band energies, 3 runs (8 atoms): from 10 s (75 k-points, bands at 4 k-points) to 23 s (36 k-points, bands at 62 k-points) on 4 vCPUs (Intel Xeon), summing to 44 s.", "Our DFT code, HSE06 single point with band energies (8 atoms, 75 k-points, bands at 4 k-points): 75 s on 16 vCPUs (Intel Xeon).", "Our DFT code, r²SCAN DFPT Γ-point phonons, permittivity and Born charges with their ground state (8 atoms, 5×5×5 k-mesh, 6×6×6 k-mesh for the field's response in a reduced basis): 12 min on 16 vCPUs (Intel Xeon).", "pydefect, finite-size charge corrections, 6 runs: 2 s each on 4 vCPUs (Intel Xeon), summing to 12 s.", "Its runs, timed or not, include those on the perfect crystal, and any on an element, but not those behind its hull of competing phases."]}}